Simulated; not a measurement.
{"formula": "La2AgAu", "space_group": "Pmc2_1", "property": "plasma frequency and Fermi velocity", "method": {"name": "r²SCAN", "program": "The DFT code and BoltzTraP2 26.3.1", "known_error": "In our tests on 28 metals, its plasma frequencies missed the measured ones by 13% in the median and were mostly too high, most of all in the magnets Fe and FeSn, at 1.7 and 2.6 times the measured."}, "notes": ["BoltzTraP2 interpolated the bands from 2772 irreducible k-points. The sums over the Fermi surface are at 300 K, without spin–orbit coupling. The plasma frequency is Drude's, unscreened. All electrons are taken to have one mean free path λ, which isn't calculated. Correlations that make electrons heavier are left out."], "values": {"plasma_frequency_eV": 2.38, "rms_fermi_velocity_1e5_m_per_s": 3.24, "resistivity_times_mean_free_path_1e-16_ohm_m2": 31.2, "lowest_plasma_frequency_eV": 2.17, "highest_plasma_frequency_eV": 2.49, "resistivity_times_mean_free_path_along_best_axis_1e-16_ohm_m2": 28.9, "resistivity_times_mean_free_path_along_worst_axis_1e-16_ohm_m2": 32.7}, "structure": {"cell": {"a": 4.916, "b": 5.941, "c": 7.693}, "sites": [["La", "2a", 0, 0.1011, 0], ["La", "2b", 0.5, 0.3801, 0.3697], ["Ag", "2a", 0, 0.3989, 0.6509], ["Au", "2b", 0.5, 0.1189, 0.7265]], "relaxed_in": "r²SCAN", "starting_structure": "a calculated one from the Open Quantum Materials Database"}, "ground_state": {"method": "r²SCAN", "program": "dft", "energy_above_hull_meV_per_atom": 0, "magnetic_order": "none"}, "notes_on_the_results": {"notes": ["The plasma frequency is 2.49 eV along b, 2.46 along c and 2.17 along a, with a root mean square of 2.38. On their own k-mesh, these sums have 0.58 states per eV and atom at the Fermi level.", "The resistivity times λ is 28.9 × 10⁻¹⁶ Ω m² along b, 32.4 along c and 32.7 along a, with a harmonic mean of 31.2."]}, "run_times": {"this_property": ["r²SCAN single point with band energies (8 atoms, 200 k-points, bands at 69 k-points): 64 s on 4 vCPUs (AMD EPYC).", "r²SCAN single point with band energies, 10 runs (8 atoms, 200 k-points): from 18 s (bands at 168 k-points) to 53 s (bands at 924 k-points) on 16 vCPUs, summing to 6.2 min.", "BoltzTraP2, band interpolation and Boltzmann transport, 5 runs (8 atoms, 8 bands): from 3 s (69 irreducible k-points) to 65 s (2,772 irreducible k-points) on 4 vCPUs (AMD EPYC), summing to 85 s.", "Together these used 1.8 vCPU-hours."]}}